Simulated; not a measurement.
{"step": "CH3CH2CH2* → CH3CH2CH* + H*", "face": "Co(0001)", "about": "Part of a network of reactions for the thermal atomic layer deposition of Co on itself. The slab was cut from the crystal at rev-vdW-DF2's lattice (a = 2.478, c = 4.003 Å), and is 6.0 Å thick, with its lowest 50% of atoms held. It's a magnet in rev-vdW-DF2, with up to 1.7 μB on an atom, and the learned potentials that proposed its structures take no spin. In rev-vdW-DF2's tests of this slab with Cl, CO and an adatom, a finer k-mesh than the energies' moved an energy of adsorption by up to 0.02 eV (1.2%), a wider cell (where the site was the same) by 0.01 eV (0.7%), and more held layers by 0.02 eV (0.9%), where the percentages are of those energies' mean size. r²SCAN+rVV10 makes the clean slab a stronger magnet than rev-vdW-DF2 does (1.80 μB an atom against 1.67), and can stand apart on it: counted from CH₄ and H₂, it puts a C atom 0.67 eV higher, against at most 0.13 on the pure metals without spin.", "method": "Plane-wave PAW DFT in our DFT code. rev-vdW-DF2 made the structures and vibrations, from starts that learned potentials proposed, and r²SCAN+rVV10, optB88-vdW and RPBE are single points on those structures. optB88-vdW is close kin to rev-vdW-DF2, so their agreement shows little, and RPBE has no dispersion, so it binds large fragments too weakly. A star marks what is adsorbed. Each fragment is alone in its cell on a clean face, where a film that grows is crowded and rough. Energies are electronic, with no zero-point energy unless they say so. The slab is Co64, with its lowest 32 atoms held, in a cell of 0.85 nm² by 22.5 Å, with a dipole correction. Its k-mesh is 2×2 shifted for structures and 3×3 shifted for energies, which are extrapolated from a Gaussian smearing of 0.2 eV. Each energy had a search for lower electronic states. rev-vdW-DF2's also tested for a magnet, and the other methods have spin only where it found one. Wavenumbers are with the slab held still, so by the reduced mass the stretch of a bond to one of its atoms is too low, by up to about half where that atom is much the lighter. Reactants and products are each at their lowest found, and apart, from runs that aren't among those timed here. Atoms count as bonded within 1.22 times the sum of their covalent radii plus 0.1 Å, and hollows of different stacking aren't told apart.", "search": "The learned potential PET-MAD began 18 scans and 40 guesses with the bonds half made, and refined the lowest, which it also tried at 24 other places. Another learned potential climbed from 32 copies of the lowest tops. DFT tried 4 of the lowest paths, and a lower one may exist. Moves between sites and conformers are taken to be faster than the step. One calculator jumped between all these structures, which is the likely cause of any warning on its trajectory's energy.", "known_errors": ["Against 15 barriers of small molecules on Ru, Rh, Ir and NiAl, derived from measurements (three are those of functionals that match molecular beams, one of them RPBE), the mean absolute error was 0.41 eV (46% of the mean size) in rev-vdW-DF2, 0.50 (55%) in r²SCAN+rVV10, 0.35 (39%) in optB88-vdW and 0.16 (18%) in RPBE. On average rev-vdW-DF2 put the 7 from the gas 0.56 eV (77%) too low, the 5 splittings on the surface 0.29 eV (31%) too low and the 3 recombinations 0.28 eV (22%) too high. In rev-vdW-DF2, 29 differences between them of over 0.2 eV (0.87 on average) were 58% off, and 86% had the right sign. So rev-vdW-DF2 missed our pass mark (0.2 eV and 25%, with differences under 50% off and 85% right in sign). RPBE met it. Trends between faces are barely tested. No measured case had a halogen, a precursor or a large ligand, or was on Mo or a silicide.", "A random 162 steps were searched again on PET-MAD alone, about three times as hard and from another seed. In rev-vdW-DF2 its top was over 0.1 eV lower (about 14% of a typical barrier) in 24, and that much higher in 11. Only 10 of the lower ones were converged saddles that lead to the products, and those were at most 0.5 eV lower.", "As a test of the program alone, VASP made r²SCAN+rVV10 single points on the same structures for 1099 steps of smaller fragments without spin. Its barriers differed from our DFT code's by a mean 0.004 eV (0.6% of their mean size), and by at most 0.03."], "outcome": "The top is a saddle that was converged on DFT's forces, with a negative curvature along its mode. DFT relaxations from its two sides gave the structures before and after it. Those could stop at 0.05 eV/Å, so either may be a shelf and no true minimum.", "top_above_the_reactants_eV": {"rev-vdW-DF2": 0.48, "r²SCAN+rVV10": 0.68, "optB88-vdW": 0.49, "RPBE": 0.47, "range": "0.21 eV, 40% of their mean size (0.20 eV without RPBE)"}, "reaction_energy_eV": {"rev-vdW-DF2": -0.15, "r²SCAN+rVV10": 0.08, "optB88-vdW": -0.13, "RPBE": -0.18, "range": "0.26 eV, 193% of their mean size (0.23 eV without RPBE)", "signs": "differ"}, "rates": {"about": "By transition-state theory, at kT/h over the highest in free energy of the top and the two sides, with no tunnelling, diffusion or count of equivalent paths. Where two fragments meet, a constant is per site, and is to be multiplied by both coverages. The adsorbate's atoms vibrate harmonically on a rigid slab, with imaginary modes and those under 50 cm⁻¹ raised to that, which understates the entropy of what is loosely bound.", "°C": [200, 300, 400], "forward": {"rev-vdW-DF2_zero_point_change_to_the_top_eV": -0.12, "rev-vdW-DF2_prefactor_over_the_top_at_300_°C_per_s": "1.5e+13", "log10_rate_constant_per_s": {"rev-vdW-DF2": [9.3, 10.0, 10.6], "r²SCAN+rVV10": [7.1, 8.2, 9.0], "optB88-vdW": [9.1, 9.9, 10.4], "RPBE": [9.4, 10.1, 10.6], "range": [2.3, 1.9, 1.6], "range_without_RPBE": [2.2, 1.8, 1.6]}}, "backward": {"rev-vdW-DF2_zero_point_change_to_the_top_eV": -0.01, "rev-vdW-DF2_prefactor_over_the_top_at_300_°C_per_s": "9.8e+12", "log10_rate_constant_per_s": {"rev-vdW-DF2": [6.4, 7.6, 8.4], "r²SCAN+rVV10": [6.7, 7.9, 8.7], "optB88-vdW": [6.4, 7.6, 8.4], "RPBE": [6.1, 7.4, 8.3], "range": [0.6, 0.5, 0.4], "range_without_RPBE": [0.3, 0.3, 0.3]}}}, "in_rev-vdW-DF2": {"apart": {"CH3CH2CH2*": "C to 3 Co; C to 1 Co; H to 1 Co", "CH3CH2CH*": "C to 3 Co; H to 1 Co", "H*": "H to 3 Co"}, "along_the_path": {"before": {"eV_against_the_top_on_the_structures_mesh": -0.36, "parting_C1–H3_Å": 1.15, "bonded": "C to 3 Co; H to 1 Co"}, "top": {"eV_against_the_top_on_the_structures_mesh": 0.0, "parting_C1–H3_Å": 1.61, "bonded": "C to 3 Co; H to 1 Co (×2)"}, "after": {"eV_against_the_top_on_the_structures_mesh": -0.62, "parting_C1–H3_Å": 2.89, "bonded": "C to 3 Co; H to 1 Co; H to 3 Co"}}, "at_the_top": {"bonds_to_the_slab_Å": {"C1–Co(s)": [1.94, 2.02, 2.08], "H2–Co(s)": [1.74], "H3–Co(s)": [1.52]}, "own_bonds_Å": {"C1–H2": 1.18, "C1–C4": 1.53, "C4–C7": 1.53}, "bader_charge_e": -0.41, "bader_charges_e": {"C1": -0.41, "C4": 0.07, "C7": 0.02}, "work_function_eV": {"clean": 5.21, "with_it": 4.54}, "d_band_centre_of_the_bonded_atoms_when_clean_eV": -1.39, "moment_of_the_cell_μB": {"clean": 106.89, "with_it": 105.34}, "largest_move_of_a_slab_atom_Å": 0.08, "wavenumbers_cm-1": "791i 66 96 120 201 230 268 346 391 548 767 805 883 1020 1028 1046 1229 1272 1356 1407 1417 1435 1439 1860 2184 2895 2924 2957 2987 3007", "structure_Å": "C1 0.00 0.00 1.46; H2 -0.17 1.13 1.72; H3 -1.55 -0.44 1.53; C4 0.41 -0.56 2.83; H5 0.44 -1.66 2.77; H6 -0.39 -0.31 3.55; C7 1.74 0.00 3.34; H8 1.91 -0.33 4.37; H9 2.58 -0.36 2.72; H10 1.74 1.10 3.31; Co(s) -1.19 -0.66 0.07; Co(s) 0.07 1.52 0.04; Co(s) 1.30 -0.64 0.05"}}, "run_times": ["a search for a fragment's poses with the learned potential PET-MAD (74 atoms): 425 s on 16 vCPUs (AMD EPYC).", "a search for a step's saddles with the learned potential PET-MAD (74 atoms): 669 s on 16 vCPUs (Intel Xeon).", "rev-vdW-DF2 search for a saddle and its ends in our DFT code, with the learned potential PET-MAD choosing the steps, 2 runs (74 atoms): 1,055 to 3,402 s each on 16 vCPUs (Intel Xeon).", "rev-vdW-DF2 relaxation of a slab in our DFT code (64 atoms): 82 s on 16 vCPUs (Intel Xeon).", "rev-vdW-DF2 single point on a slab in our DFT code, with a search for lower electronic states, 3 runs (64 to 74 atoms): 138 to 294 s each on 16 vCPUs (AMD EPYC, Intel Xeon).", "r²SCAN+rVV10 single point on a slab in our DFT code, with a search for lower electronic states, 2 runs (64 to 74 atoms): 241 to 485 s each on 16 vCPUs (AMD EPYC, Intel Xeon).", "optB88-vdW single point on a slab in our DFT code, with a search for lower electronic states, 2 runs (64 to 74 atoms): 228 to 277 s each on 16 vCPUs (Intel Xeon).", "RPBE single point on a slab in our DFT code, with a search for lower electronic states, 2 runs (64 to 74 atoms): 124 to 181 s each on 16 vCPUs (AMD EPYC, Intel Xeon).", "searches for saddles and their ends with a learned potential, and not DFT (74 atoms): 21 s on one shared H100.", "rev-vdW-DF2 force constants of an adsorbate by finite differences in our DFT code, 2 runs (74 atoms): 782 to 1,785 s each on 16 vCPUs (Intel Xeon)."]}